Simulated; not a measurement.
{"material": "amorphous La₂Si₂O₇", "defect": "Cu in place of Si", "method": "These results are calculated by density functional theory, in the hybrid HSE06 unless a key names another functional. The film is modelled by 6 periodic cells, with no surface, which were chosen from 8 for a low energy, a wide gap and few dangling bonds. First the learned potential PET-MAD-S 1.6 quenched them from the melt at about 70 K/ps, with springs to keep hot anions from pairing. r²SCAN then aged each by keeping whichever of over 100 local disturbances lowered it, and r²SCAN+rVV10 relaxed it to zero stress. Plain r²SCAN then relaxed its atoms once more. Each site is a random Si atom of a cell. The film only relaxes about the defect, and isn't melted or annealed with it, so an impurity that was there during growth may be bonded otherwise. Our plane-wave PAW DFT code relaxed each charge at fixed volume and spin, first in r²SCAN (500 eV) from distorted starts and from the neighbouring charges' structures, and then in HSE06 (450 eV) from the best of those, at Γ. Spin–orbit coupling and zero-point motion are left out. Charged cells have Kumagai and Oba's correction, and vertical levels that of Gake et al., both in our own code, with the film's dielectric constants from perturbation theory in r²SCAN, at Γ in one to three of its cells.", "known_error": "In our tests, mostly on vacancies, H and main-group guests in oxides and nitrides, a site's thermodynamic level in HSE06 moved by 0.05 eV in VASP at the same structures (root mean square), by 0.2 in a cell four times as large, and by 0.2 with 60% more starts, which moved a mean of six sites by 0.1. Most hardly moved, and a few by 1 eV or more. Those starts moved HSE06's vertical levels by 0.4 eV, and formation energies in both HSE06 and r²SCAN by 0.2, apart from two sites in Si₃N₄. Where we compared them, HSE06's gaps of such cells lay from about 1.5 eV under measured ones (SiO₂ and AlN) to about 1 over (Nb₂O₅), so whether a level near an edge is in a real film's gap isn't settled.", "check_against_measurements": "In HSE06, eleven vertical levels in amorphous oxides were 0.9 eV from measured absorption, photoemission and detrapping energies (root mean square), which misses our bar of 0.6, though an absorption also has the attraction that these leave out. The error in a change was 1.2 eV, against 2.1 for predicting none. HSE06's thermodynamic levels in two silicate glasses failed against redox potentials in melts: under 80% of pairs were in order, and changes were worse than predicting none. A melt compensates each charge and these cells don't, and the errors follow the defect's charge, by about 1 eV for each unit.", "definitions": "A level is the Fermi level at which two relaxed charges are equal in energy, whatever barrier lies between them. A vertical level keeps the atoms of its first charge, and has no attraction between electron and hole. Each method's edges are its own highest filled and lowest empty levels of the same cell with nothing added. They can be tail states, and they and the film's own traps can lie on the miscoordinated atoms that a fast quench leaves. U is the level at which a charge gains an electron less that at which it loses one. It is given only at sites where every carrier is on or beside the defect, and the spin on the Cu changes in both steps with no bond between anions made or broken, so its mean needn't be the difference of the mean levels. A carrier counts as spread if under about half of it lies in a sphere of 15 atoms' volume. So small a cell can't hold a shallow, hydrogen-like state. A state with no unpaired electron is spin-restricted. Each method has its own state of each charge, which is the lowest that it found, except that one with a spread carrier has to be 0.7 eV lower to count, and one with a carrier trapped elsewhere 0.5 eV. Charges that weren't tried can be lower, as the film itself can trap further carriers. A bond is any contact within 0.45 Å of the covalent radii's sum that no third atom bridges at over 80°. Formation energies have the Fermi level at the method's own valence edge, and exchange atoms with fcc Cu and Si. They leave out what the glass itself gained, where undoing the defect shows a gain. If the Cu held all the change, its formal valence would be the charge plus 4. An atom's spin or share is that in its Voronoi cell.", "charges_tried": ["0", "−1", "−2", "−3"], "site": "4 of 6", "place_angstrom": [0.27, 3.86, 0.87], "bonds_of_the_Si_that_was_there_in_r2scan": "O at 1.61, O at 1.62, O at 1.64, O at 1.68 Å", "the_host_cells_atoms_by_number_of_bonds_in_r2scan": {"La": {"7": 9, "8": 11}, "O": {"2": 6, "3": 37, "4": 27}, "Si": {"4": 20}}, "structure_before_relaxing_made_from_the_r2scan_host": {"lattice_angstrom": [[11.594, 0.433, 0.045], [0.423, 11.785, 0.27], [0.039, 0.266, 11.547]], "positions_angstrom": {"La1": [11.69, 1.93, 10.13], "La2": [5.4, 6.69, 3.81], "La3": [5.54, 3.78, 9.03], "La4": [1.68, 7.11, 2.46], "La5": [2.42, 5.55, 10.55], "La6": [10.77, 10.12, 4.49], "La7": [8.14, 5.8, 6.64], "La8": [7.86, 1.91, 0.59], "La9": [6.94, 9.87, 1.71], "La10": [2.31, 8.51, 5.87], "La11": [8.22, 9.17, 9.61], "La12": [11.23, 7.42, 8.13], "La13": [4.3, 11.31, -0.35], "La14": [8.88, 5.69, 10.52], "La15": [5.72, 9.76, 6.34], "La16": [11.24, 1.86, 6.17], "La17": [9.52, 6.13, 2.95], "La18": [7.69, 0.69, 6.08], "La19": [2.5, 3.75, 3.77], "La20": [3.79, 1.37, 6.9], "O21": [11.83, 5.57, 4.06], "O22": [1.17, 5.06, 8.59], "O23": [5.04, 6.18, 0.65], "O24": [7.42, 1.89, 9.53], "O25": [5.51, 12.78, 9.32], "O26": [6.96, 2.61, 4.5], "O27": [6.04, 2.8, 6.89], "O28": [5.96, 5.86, 8.06], "O29": [0.39, 9.15, 11.38], "O30": [3.55, 8.46, 3.29], "O31": [6.94, 7.68, 5.48], "O32": [5.33, 1.5, 0.43], "O33": [8.02, 8.3, 3.1], "O34": [1.81, 0.94, 11.66], "O35": [9.4, 1.95, 4.73], "O36": [0.67, 3.67, 10.91], "O37": [2.05, 1.39, 5.09], "O38": [5.17, 3.83, 1.8], "O39": [0.91, 8.43, 4.11], "O40": [6.08, 4.99, 5.26], "O41": [8.93, 7.01, 8.53], "O42": [1.37, 4.0, 6.07], "O43": [10.89, 7.77, 1.8], "O44": [10.59, 5.49, 6.58], "O45": [0.71, 11.15, 8.43], "O46": [10.34, 11.55, 6.72], "O47": [8.82, 4.54, 4.57], "O48": [3.11, 2.29, 1.72], "O49": [8.54, 3.02, 2.39], "O50": [0.53, 2.5, 1.81], "O51": [6.31, 8.57, 8.31], "O52": [4.29, 7.69, 7.0], "O53": [1.46, 4.9, 1.29], "O54": [5.73, 9.53, 3.85], "O55": [9.49, 2.04, 7.83], "O56": [4.49, 10.74, 1.95], "O57": [4.0, 3.8, 10.99], "O58": [3.32, 5.77, 3.69], "O59": [3.26, 3.56, 8.01], "O60": [9.45, 9.68, 0.51], "O61": [6.91, 4.52, 11.41], "O62": [11.02, 10.83, 2.35], "O63": [8.01, 4.22, 8.55], "O64": [0.96, 11.17, 5.2], "O65": [8.16, 10.04, 5.28], "O66": [7.0, 11.34, 10.95], "O67": [2.44, 0.51, 9.03], "O68": [9.53, 3.19, 10.31], "O69": [7.12, 7.39, 10.9], "O70": [3.52, 10.73, 4.56], "O71": [10.12, 7.74, 10.82], "O72": [5.87, 11.94, 6.24], "O73": [5.31, 8.88, 0.04], "O74": [7.66, 11.35, 8.43], "O75": [1.63, 0.33, 2.7], "O76": [1.45, 7.59, 9.46], "O77": [4.32, 2.97, 4.97], "O78": [2.56, 7.76, 11.76], "O79": [3.18, 10.48, 7.41], "O80": [0.26, 9.03, 6.87], "O81": [9.88, 0.77, 11.46], "O82": [1.09, 6.57, 6.18], "O83": [2.54, 9.91, 10.04], "O84": [10.27, 9.83, 8.85], "O85": [8.49, 11.58, 1.96], "O86": [7.05, 5.7, 2.22], "O87": [4.61, 7.21, 9.77], "O88": [10.37, 4.9, 1.03], "O89": [0.79, 2.45, 7.99], "O90": [9.53, 7.72, 5.08], "Si91": [10.62, 8.49, 0.39], "Si92": [7.01, 12.23, 9.6], "Si93": [9.93, 11.14, 1.26], "Si94": [1.67, 3.8, 7.73], "Si95": [8.14, 8.49, 4.73], "Si96": [11.13, 10.62, 7.77], "Si97": [1.75, 8.6, 10.66], "Si98": [2.35, 10.9, 8.71], "Si99": [4.25, 9.9, 3.3], "Si100": [8.48, 3.08, 3.99], "Si101": [5.8, 3.42, 5.39], "Si102": [5.27, 7.3, 8.23], "Si103": [6.13, 5.0, 1.11], "Si104": [5.52, 7.63, 11.11], "Si105": [1.83, 0.02, 4.26], "Si106": [8.7, 2.83, 8.96], "Si107": [11.91, 5.7, 5.68], "Si108": [1.73, 1.4, 1.53], "Si109": [4.41, 2.76, 0.8], "Cu110": [0.27, 3.86, 0.87]}}, "gap_in_hse06_ev": 5.71, "gap_in_r2scan_ev": 4.49, "levels": [{"charges": "0/−1", "above_valence_edge_in_hse06_ev": 1.03, "below_conduction_edge_in_hse06_ev": 4.68, "above_valence_edge_in_r2scan_ev": 0.49, "notes_on_hse06": ["Here the spin changes on the atoms beside the Cu, and hardly on the Cu itself."]}, {"charges": "−1/−2", "above_valence_edge_in_hse06_ev": 2.03, "below_conduction_edge_in_hse06_ev": 3.68, "above_valence_edge_in_r2scan_ev": 1.66}, {"charges": "−2/−3", "above_valence_edge_in_hse06_ev": 3.84, "below_conduction_edge_in_hse06_ev": 1.87, "above_valence_edge_in_r2scan_ev": 2.92}], "vertical_levels": [{"from_charge": "0", "to_charge": "−1", "above_valence_edge_in_hse06_ev": 2.27, "below_conduction_edge_in_hse06_ev": 3.45}, {"from_charge": "−1", "to_charge": "0", "above_valence_edge_in_hse06_ev": -0.11, "below_conduction_edge_in_hse06_ev": 5.82, "notes_on_hse06": ["Here it lies within the valence band."]}, {"from_charge": "−1", "to_charge": "−2", "above_valence_edge_in_hse06_ev": 3.31, "below_conduction_edge_in_hse06_ev": 2.41}, {"from_charge": "−2", "to_charge": "−1", "above_valence_edge_in_hse06_ev": 0.67, "below_conduction_edge_in_hse06_ev": 5.04}, {"from_charge": "−2", "to_charge": "−3", "above_valence_edge_in_hse06_ev": 5.1, "below_conduction_edge_in_hse06_ev": 0.61}, {"from_charge": "−3", "to_charge": "−2", "above_valence_edge_in_hse06_ev": 2.48, "below_conduction_edge_in_hse06_ev": 3.24}], "u_by_charge_in_hse06_ev": {"−2": 1.81}, "states_in_hse06": [{"charge": "0", "unpaired_electrons": 3, "carriers": "on or beside the defect", "lowest_of_the_charges_tried_at_fermi_levels": "below 1.03 eV", "formation_energy_in_r2scan_ev": 9.55, "bonds_of_the_added_Cu": "O at 1.77, O at 1.85, O at 1.88, O at 1.88 Å", "atoms_with_most_spin": [{"atom": "O36", "spin": 1.06, "from_the_added_atom_angstrom": 1.8, "bonds": "Cu at 1.85, La at 2.53, La at 2.66 Å"}, {"atom": "Cu110", "spin": 0.99}, {"atom": "O88", "spin": 0.36, "from_the_added_atom_angstrom": 1.8, "bonds": "Cu at 1.77, La at 2.42, La at 2.43 Å"}, {"atom": "O53", "spin": 0.32, "from_the_added_atom_angstrom": 1.9, "bonds": "Cu at 1.88, La at 2.38, La at 2.46, La at 2.78 Å"}], "other_minima": [{"uncorrected_energy_over_this_in_hse06_ev": 0.1, "unpaired_electrons": 3}, {"uncorrected_energy_over_this_in_hse06_ev": 0.1, "unpaired_electrons": 1}, {"uncorrected_energy_over_this_in_hse06_ev": 0.18, "unpaired_electrons": 1}, {"uncorrected_energy_over_this_in_hse06_ev": 0.31, "unpaired_electrons": 1}], "unpaired_electrons_tried_in_either_method": [1, 3], "starts": {"HSE06": 6, "r²SCAN": 18}, "largest_force_ev_per_angstrom": 0.028, "relaxed_positions_of_atoms_that_moved_over_0.15_angstrom": {"La1": [11.65, 1.73, 10.13], "O22": [1.08, 4.95, 8.76], "O36": [0.78, 3.54, 10.99], "O50": [0.7, 2.44, 2.09], "O53": [1.66, 4.91, 1.34], "O75": [1.75, 0.18, 2.66], "O88": [10.09, 5.08, 0.91], "Cu110": [0.09, 3.89, 1.06]}}, {"charge": "−1", "unpaired_electrons": 2, "carriers": "on or beside the defect", "lowest_of_the_charges_tried_at_fermi_levels": "above 1.03 eV and below 2.03 eV", "formation_energy_in_r2scan_ev": 10.05, "correction_included_in_hse06_ev": 0.08, "bonds_of_the_added_Cu": "O at 1.81, O at 1.87, O at 1.87, O at 1.89 Å", "atoms_with_most_spin": [{"atom": "Cu110", "spin": 0.97}, {"atom": "O36", "spin": 0.36, "from_the_added_atom_angstrom": 1.9, "bonds": "Cu at 1.87, La at 2.29, La at 2.42 Å"}, {"atom": "O53", "spin": 0.3, "from_the_added_atom_angstrom": 1.9, "bonds": "Cu at 1.89, La at 2.38, La at 2.44, La at 2.69 Å"}, {"atom": "O88", "spin": 0.21, "from_the_added_atom_angstrom": 1.8, "bonds": "Cu at 1.81, La at 2.33, La at 2.38 Å"}], "unpaired_electrons_tried_in_either_method": [0, 2], "starts": {"HSE06": 1, "r²SCAN": 17}, "largest_force_ev_per_angstrom": 0.028, "relaxed_positions_of_atoms_that_moved_over_0.15_angstrom": {"La5": [2.27, 5.42, 10.7], "O50": [0.7, 2.36, 2.11], "O53": [1.6, 4.88, 1.43], "O75": [1.81, 0.15, 2.69], "O88": [10.06, 5.12, 0.96], "Cu110": [0.05, 3.83, 1.15]}}, {"charge": "−2", "unpaired_electrons": 1, "carriers": "on or beside the defect", "lowest_of_the_charges_tried_at_fermi_levels": "above 2.03 eV and below 3.84 eV", "formation_energy_in_r2scan_ev": 11.71, "correction_included_in_hse06_ev": 0.38, "bonds_of_the_added_Cu": "O at 1.85, O at 1.87, O at 1.90, O at 2.36 Å", "atoms_with_most_spin": [{"atom": "Cu110", "spin": 0.74}, {"atom": "O36", "spin": 0.12, "from_the_added_atom_angstrom": 1.9, "bonds": "Cu at 1.90, La at 2.19, La at 2.36 Å"}], "other_minima": [{"uncorrected_energy_over_this_in_hse06_ev": 0.13, "unpaired_electrons": 1}], "unpaired_electrons_tried_in_either_method": [1], "starts": {"HSE06": 2, "r²SCAN": 17}, "largest_force_ev_per_angstrom": 0.031, "relaxed_positions_of_atoms_that_moved_over_0.15_angstrom": {"La5": [2.16, 5.32, 10.85], "La19": [2.43, 3.8, 3.62], "O22": [1.06, 4.94, 8.63], "O36": [0.66, 3.51, 11.02], "O48": [3.22, 2.16, 1.75], "O50": [0.7, 2.28, 2.17], "O53": [1.78, 4.91, 1.55], "O56": [4.64, 10.76, 1.99], "O58": [3.27, 5.86, 3.9], "O70": [3.62, 10.63, 4.64], "O75": [1.85, 0.07, 2.69], "O76": [1.4, 7.45, 9.53], "O87": [4.61, 7.35, 9.73], "O88": [9.96, 5.13, 0.96], "Si108": [1.82, 1.28, 1.62], "Cu110": [-0.15, 3.61, 1.17]}}, {"charge": "−3", "unpaired_electrons": 0, "carriers": "on or beside the defect", "lowest_of_the_charges_tried_at_fermi_levels": "above 3.84 eV", "formation_energy_in_r2scan_ev": 14.63, "correction_included_in_hse06_ev": 0.95, "bonds_of_the_added_Cu": "O at 1.88, O at 1.93, O at 2.16 Å", "other_minima": [{"uncorrected_energy_over_this_in_hse06_ev": 0.12, "unpaired_electrons": 0}], "unpaired_electrons_tried_in_either_method": [0, 2], "starts": {"HSE06": 2, "r²SCAN": 15}, "largest_force_ev_per_angstrom": 0.019, "relaxed_positions_of_atoms_that_moved_over_0.15_angstrom": {"La5": [2.09, 5.22, 10.88], "La10": [2.33, 8.33, 5.82], "La19": [2.4, 3.82, 3.59], "O22": [0.97, 4.92, 8.61], "O27": [5.87, 2.82, 6.95], "O30": [3.54, 8.51, 3.12], "O32": [5.46, 1.57, 0.42], "O33": [8.17, 8.4, 3.12], "O34": [1.87, 0.84, 11.76], "O36": [0.77, 3.42, 11.0], "O42": [1.24, 3.91, 6.06], "O48": [3.25, 2.16, 1.75], "O49": [8.41, 2.93, 2.46], "O50": [0.74, 2.28, 2.27], "O53": [1.97, 4.94, 1.6], "O55": [9.35, 2.04, 7.69], "O56": [4.72, 10.8, 2.01], "O58": [3.25, 5.95, 4.0], "O69": [7.09, 7.56, 10.94], "O70": [3.64, 10.61, 4.65], "O75": [1.92, 0.05, 2.7], "O76": [1.41, 7.43, 9.5], "O86": [6.93, 5.77, 2.27], "O87": [4.62, 7.39, 9.74], "O88": [9.81, 5.1, 0.91], "O90": [9.57, 7.85, 5.19], "Si105": [1.94, -0.11, 4.29], "Si108": [1.83, 1.29, 1.65], "Cu110": [-0.37, 3.51, 1.27]}}]}